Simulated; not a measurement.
{"formula": "Hg3Ga4I4", "space_group": "C2/m", "property": "orbital make-up of the electronic states", "method": {"name": "r²SCAN+rVV10, with Löwdin's projections of the states", "program": "our DFT code", "known_error": "In our tests on 61 crystals, our DFT code and VASP agreed within 0.05 eV on a centre and 1 point on a share nine times in ten, but another choice of orbitals often changes a share by 10 to 60% of itself, and typically moves a centre by 0.1 eV, or by 0.3 for an early metal's d and 0.7 for a metal's p."}, "notes": ["Our DFT code projects the states on free atoms' orbitals, made orthogonal by Löwdin's method, and our own script averages over energy, so counts and shares are approximate.", "A shell's centre is the mean energy of the middle 80% of its filled states, over all its element's atoms, and its marks are the means around their 10% and 90% points. Its count includes its share of the bonds, so a formally empty shell has one too.", "Energies are from the Fermi level, and states are counted down to −17 eV. A shell may have gaps between its marks, so its centre is a mean and needn't be a level. Weight in a distant band can pull a mark far out, and the centre too.", "Densities of states are of both spins, and are converged to about 5%, except beside narrow peaks and in dips. Those at the Fermi level are averaged over about 0.1 eV, so beside a steep edge they take in its tail.", "The rest of the states lies in shells that aren't named, such as most elements' outer s, or in no orbital, as between the atoms. Most metals' empty p shells aren't projected on, so their neighbours' counts and shares take in part of that weight.", "These states are calculated without spin–orbit coupling, which would split Hg 5d and I 5p."], "caution": "The crystal's structure or ground state is in some doubt; see the notes after the results.", "values": {"filled_shells": {"Hg 5d": {"electrons_per_atom": 10.0, "centre_eV": -6.91, "lower_mark_eV": -7.7, "upper_mark_eV": -6.2}, "Ga 4s": {"electrons_per_atom": 1.9, "centre_eV": -4.74, "lower_mark_eV": -7.5, "upper_mark_eV": -1.2}, "Ga 4p": {"electrons_per_atom": 1.3, "centre_eV": null, "lower_mark_eV": null, "upper_mark_eV": -1.8}, "I 5p": {"electrons_per_atom": 5.1, "centre_eV": -3.44, "lower_mark_eV": -5.9, "upper_mark_eV": -1.6}}, "states_at_the_fermi_level_per_eV_per_atom": 0.025, "mean_states_per_eV_per_atom_in_ranges_from_the_fermi_level": {"−1.5 to 0 eV": 0.25, "−0.3 to 0 eV": 0.031, "0 to 0.3 eV": 0.04, "0 to 1.5 eV": 0.25}, "shares_at_the_fermi_level_percent": {"Ga 4p": 43, "Ga 4s": 18, "I 5p": 15, "the rest": 24}, "states_at_the_fermi_level_per_eV_per_atom_of_its_element": {"Hg 5d": 0.0, "Ga 4s": 0.013, "Ga 4p": 0.03, "I 5p": 0.01}}, "structure": {"cell": {"a": 25.687, "b": 6.286, "c": 4.489, "beta": 92.73}, "sites": [["Hg", "2a", 0, 0, 0], ["Hg", "4i", 0.4585, 0, 0.7537], ["Ga", "4i", 0.2046, 0, 0.212], ["Ga", "4i", 0.3865, 0, 0.2532], ["I", "4i", 0.1214, 0, 0.6803], ["I", "4i", 0.3033, 0, 0.7308]], "relaxed_in": "r²SCAN+rVV10", "starting_structure": "a calculated one from the Alexandria database"}, "ground_state": {"method": "r²SCAN+rVV10", "program": "our DFT code", "energy_above_hull_meV_per_atom": 122, "magnetic_order": "none"}, "notes_on_the_results": {"notes": ["Part of Ga 4p lies far down, among the s bands, which pull its lower mark down to −12.7 eV, and can pull its centre too, which comes out at −4.67 eV, so neither is given as a value.", "Within 1.5 eV of the Fermi level the density of states, per eV and atom and averaged over about 0.1 eV, is highest (0.49) at the lower end of that range. Within 1.5 eV of the Fermi level it is lowest (0.019) at −0.05 eV.", "The remaining notes are on the crystal's structure and ground state.", "The crystal's relaxation moved far from the starting structure.", "The ground state's bands, in r²SCAN+rVV10, touch or overlap only slightly, and that functional can close a real gap."]}, "run_times": {"this_property": ["Our DFT code, r²SCAN+rVV10 single point with density of states (11 atoms, 288 k-points, 1,815-point k-mesh for the density of states): 2.6 min on 16 vCPUs (Intel Xeon)."]}}